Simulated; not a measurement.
{"material": "amorphous Nb₁O₁.₅₂N₀.₆₅ on monolayer MoTe₂", "family": "amorphous insulators on monolayer channels", "design": {"channel": "MoTe2", "host": "Nb", "guest": null, "share": 0.5, "nitrogen": 0.3}, "what": "one periodic stack of amorphous Nb₁O₁.₅₂N₀.₆₅ and monolayer MoTe₂, with two interfaces", "formula": "Mo12Nb44H8N30O69Te24", "method": "A stack is periodic, with one perfect trigonal prismatic sheet of 12 formula units between the two faces of a film of the insulator. The film was melted and quenched alone by the learned potential PET-MAD, with every mass set to 25 u, and four hydrogens on each face, which extra anions balance (two H₂O in an oxide). Restraints kept it within 21 Å, the anions apart, and each hydrogen on an anion near its face. That potential, with D3's dispersion, laid the sheet on the film and set the stack's height. Then r²SCAN+rVV10 relaxed its atoms for up to about eight steps at Γ, and r²SCAN at one other k-point lined up the sheet and the film's middle by the potentials at their atoms. The insulator's edges are medians over 6 cells of the glass alone, which PET-MAD quenched and r²SCAN relaxed. They are from PBE0 with 1/ε∞ of exact exchange, in one snapshot of PET-MAD's zero-point and 300 K vibrations. The sheet is cut from the 2H crystal, as r²SCAN+rVV10 relaxes that. Its edges are the free sheet's in HSE06, each moved as spin–orbit coupling moves r²SCAN's. The code is our DFT code, but for the crystal, the spin–orbit shifts and the glass's ε∞, which are VASP's.", "check_against_measurements": {"summary": "This method failed its check, against 20 barriers for holes by photoemission on MoS₂ and WS₂ of one or more layers. A change of insulator was 1.31 eV off (root mean square), where 0.5 was allowed and predicting no change gives 1.28. The values were 1.0 eV off, and the worst, one each of TiO₂ and ZnO, 2.5 eV. Three changes of channel on silica were 0.95 eV off, against 0.57. Six conduction edges by internal photoemission were from 0.4 eV too low to 1.4 eV too high. These figures are from before hydrogen was tethered to the anions in the melt. The channel's gap, which the barrier for electrons subtracts, is unchecked, as are the density, the permittivity and the bonds.", "properties": {}}, "caveats": ["The barriers rest on the dipoles of the film's faces, which the potential and the assumed amount of hydrogen set, and the standard errors leave that out. The potential feels no long-range field, and nothing keeps a film unpolarised. So a stack's barriers are for the film's middle, between faces whose own can differ by 2 eV. An insulator that is grown on a sheet may meet it quite differently, and its screening of the sheet's gap isn't included.", "A stack has a gap if r²SCAN gives it over 0.3 eV at its one k-point. The others are averaged in, and the mean is unsound if they are the majority.", "By our own rule, a cell is partly crystallised if its cations' strongest Bragg peak is over half a perfect crystal's. Glassy ones have 0.15 to 0.4 of it, and some lie between.", "The hybrid's gaps of these glasses can miss those of real films by about 2 eV either way. Silica's is 9.9 eV against a measured 8.9 (Afanas'ev and Stesmans, 2000).", "The quick quench leaves defects in some films, such as molecules of water, or silicon with under four anions."], "this_stack": {"electron_barrier_ev": -0.2, "hole_barrier_ev": 2.431, "r2scan_gap_at_one_k_point_ev": 0.122}, "mean_of_all_stacks": {"electron_barrier_ev": -0.351, "hole_barrier_ev": 2.582, "percent_with_a_gap": 81.25}, "partly_crystallised": false, "strongest_bragg_peak_of_the_cations": 0.194, "closest_pair_across_without_hydrogen": {"atoms": "Te–O", "angstrom": 3.18}, "hydrogens_on_no_anion": 0, "oxygens_with_two_or_more_hydrogens": 0, "quench_ps": 13.8, "structure_from_learned_potential": {"lattice_angstrom": [[12.271, 0.0, 0.0], [-6.135, 10.627, 0.0], [0.0, 0.0, 29.169]], "sites_fractional": [["Mo", 0.176, 0.667, 0.0622], ["Te", 0.8432, 0.3336, 0.0009], ["Te", 0.8408, 0.331, 0.1235], ["Mo", 0.342, 0.0, 0.0622], ["Te", 0.0088, 0.665, 0.0004], ["Te", 0.0096, 0.6684, 0.1235], ["Mo", 0.1753, 0.1677, 0.0617], ["Te", 0.8408, 0.8327, 1.0], ["Te", 0.8447, 0.8351, 0.123], ["Mo", 0.3435, 0.5006, 0.0625], ["Te", 0.0086, 0.1669, 1.0], ["Te", 0.0084, 0.166, 0.1238], ["Mo", 0.5098, 0.835, 0.0629], ["Te", 0.1761, 0.4997, 0.0008], ["Te", 0.1767, 0.5001, 0.1232], ["Mo", 0.5091, 0.3339, 0.0626], ["Te", 0.1762, 0.0008, 0.0001], ["Te", 0.1735, 1.0, 0.1226], ["Mo", 0.6764, 0.6676, 0.0626], ["Te", 0.3435, 0.3347, 0.0005], ["Te", 0.3416, 0.3328, 0.1237], ["Mo", 0.8424, 0.0007, 0.0618], ["Te", 0.5095, 0.6686, 0.0017], ["Te", 0.5101, 0.6678, 0.1242], ["Mo", 0.6756, 0.1661, 0.062], ["Te", 0.343, 0.8333, 0.0008], ["Te", 0.3419, 0.8339, 0.124], ["Mo", 0.8432, 0.4997, 0.0629], ["Te", 0.5083, 0.1667, 0.0008], ["Te", 0.5095, 0.1669, 0.1235], ["Mo", 0.0088, 0.8332, 0.061], ["Te", 0.6776, 0.5004, 0.002], ["Te", 0.6761, 0.5003, 0.1243], ["Mo", 0.0088, 0.3325, 0.0623], ["Te", 0.6751, 0.9995, 0.0003], ["Te", 0.6775, 0.0012, 0.1241], ["O", 0.43, 0.8267, 0.3635], ["O", 0.19, 0.807, 0.3563], ["Nb", 0.7311, 0.3535, 0.843], ["Nb", 0.0858, 0.3657, 0.5232], ["N", 0.795, 0.2965, 0.2989], ["O", 0.1047, 0.3311, 0.4621], ["O", 0.977, 0.1691, 0.638], ["O", 0.5445, 0.0544, 0.4568], ["Nb", 0.0187, 0.0262, 0.3679], ["O", 0.9285, 0.6493, 0.765], ["Nb", 0.7824, 0.3079, 0.5067], ["Nb", 0.6377, 0.1781, 0.6923], ["O", 0.8528, 0.9809, 0.8844], ["N", 0.698, 0.482, 0.8215], ["Nb", 0.9057, 0.2176, 0.327], ["O", 0.2908, 0.2122, 0.2599], ["O", 0.0453, 0.8063, 0.4804], ["O", 0.4599, 0.3865, 0.7708], ["N", 0.1116, 0.1458, 0.7211], ["O", 0.7974, 0.7862, 0.4482], ["O", 0.2975, 0.4611, 0.7414], ["N", 0.7985, 0.8875, 0.223], ["O", 0.6853, 0.3394, 0.9065], ["Nb", 0.1093, 0.7914, 0.4222], ["O", 0.489, 0.1427, 0.6565], ["Nb", 0.9333, 0.0412, 0.5745], ["O", 0.2945, 0.7839, 0.6614], ["Nb", 0.7851, 0.908, 0.8337], ["Nb", 0.2753, 0.7574, 0.5882], ["O", 0.748, 0.1112, 0.7215], ["N", 0.6393, 0.1947, 0.8161], ["N", 0.052, 0.5437, 0.3171], ["O", 0.1068, 0.6161, 0.7269], ["N", 0.0158, 0.6152, 0.4134], ["O", 0.6449, 0.3376, 0.3691], ["O", 0.5019, 0.6181, 0.3808], ["Nb", 0.4199, 0.7635, 0.7936], ["Nb", 0.0669, 0.519, 0.3803], ["Nb", 0.4729, 0.0822, 0.7995], ["O", 0.6347, 0.8689, 0.6706], ["N", 0.0368, 0.0009, 0.6122], ["O", 0.5199, 0.0579, 0.7387], ["O", 0.6404, 0.918, 0.8021], ["O", 0.837, 0.1909, 0.4706], ["N", 0.493, 0.6393, 0.8003], ["Nb", 0.4469, 0.7698, 0.6606], ["O", 0.2558, 0.9156, 0.7154], ["O", 0.0026, 0.068, 0.4393], ["Nb", 0.2076, 0.0457, 0.7355], ["N", 0.7466, 0.0471, 0.286], ["O", 0.7613, 0.9878, 0.5888], ["O", 0.9081, 0.0631, 0.7959], ["O", 0.4252, 0.0955, 0.3887], ["O", 0.9169, 0.9344, 0.3158], ["N", 0.3516, 0.1329, 0.7703], ["N", 0.0375, 0.8943, 0.4003], ["Nb", 0.3483, 0.9739, 0.6562], ["O", 0.3281, 0.0106, 0.2168], ["Nb", 0.3674, 0.1142, 0.2694], ["O", 0.7034, 0.3283, 0.7131], ["O", 0.4337, 0.1885, 0.851], ["N", 0.786, 0.7485, 0.6386], ["O", 0.5483, 0.9369, 0.5348], ["O", 0.5967, 0.7325, 0.2922], ["O", 0.0171, 0.1968, 0.5439], ["O", 0.2991, 0.872, 0.4334], ["O", 0.6324, 0.7765, 0.8733], ["Nb", 0.2474, 0.4717, 0.6153], ["Nb", 0.5048, 0.5702, 0.3191], ["O", 0.2383, 0.5748, 0.4005], ["O", 0.8202, 0.7765, 0.8208], ["O", 0.4093, 0.9101, 0.8176], ["N", 0.2521, 0.3243, 0.6325], ["Nb", 0.6344, 0.0293, 0.5854], ["O", 0.4549, 0.9836, 0.2985], ["Nb", 0.0609, 0.1926, 0.7775], ["N", 0.5507, 0.2255, 0.2763], ["O", 0.0006, 0.4727, 0.2147], ["N", 0.9361, 0.6859, 0.5759], ["O", 0.9976, 0.3616, 0.7004], ["O", 0.1826, 0.1919, 0.8164], ["O", 0.5774, 0.5575, 0.914], ["O", 0.9034, 0.4064, 0.8378], ["Nb", 0.6362, 0.1087, 0.3018], ["Nb", 0.3658, 0.2693, 0.8192], ["O", 0.8945, 0.4359, 0.625], ["N", 0.4685, 0.8115, 0.7338], ["Nb", 0.9287, 0.3019, 0.6454], ["O", 0.2456, 0.0823, 0.668], ["O", 0.92, 0.9416, 0.5257], ["N", 0.4943, 0.9414, 0.6292], ["N", 0.6681, 0.612, 0.7345], ["O", 0.691, 0.1816, 0.5501], ["N", 0.6622, 0.1172, 0.3655], ["O", 0.5867, 0.4793, 0.3074], ["O", 0.2613, 0.6296, 0.7849], ["Nb", 0.9301, 0.5315, 0.5712], ["N", 0.1677, 0.1759, 0.3505], ["Nb", 0.1356, 0.1586, 0.6528], ["Nb", 0.6654, 0.3754, 0.308], ["N", 0.8986, 0.0973, 0.3717], ["N", 0.9642, 0.3327, 0.3843], ["Nb", 0.9537, 0.8033, 0.6206], ["Nb", 0.7764, 0.6268, 0.7859], ["Nb", 0.2083, 0.2837, 0.3], ["Nb", 0.1592, 0.4959, 0.7353], ["Nb", 0.4802, 0.5863, 0.8677], ["Nb", 0.6898, 0.7395, 0.688], ["N", 0.3365, 0.461, 0.306], ["N", 0.4624, 0.7661, 0.4582], ["Nb", 0.4086, 0.6954, 0.4011], ["Nb", 0.6623, 0.9445, 0.7366], ["N", 0.0163, 0.7607, 0.6733], ["O", 0.5, 0.6316, 0.685], ["O", 0.2766, 0.0218, 0.3179], ["N", 0.3738, 0.6705, 0.6051], ["Nb", 0.0774, 0.7549, 0.7284], ["Nb", 0.762, 0.8918, 0.2836], ["O", 0.7464, 0.1816, 0.6387], ["Nb", 0.4327, 0.8899, 0.4805], ["O", 0.3849, 0.404, 0.8563], ["Nb", 0.9298, 0.4594, 0.274], ["N", 0.0475, 0.2726, 0.2892], ["O", 0.769, 0.4329, 0.5403], ["O", 0.2581, 0.9145, 0.6026], ["O", 0.6991, 0.3104, 0.454], ["Nb", 0.9535, 0.2027, 0.4288], ["O", 0.3035, 0.8104, 0.5265], ["O", 0.0695, 0.3496, 0.7802], ["Nb", 0.5941, 0.1795, 0.4085], ["O", 0.7709, 0.8754, 0.7343], ["Nb", 0.9498, 0.8899, 0.4631], ["Nb", 0.4748, 0.5373, 0.7485], ["O", 0.0698, 0.3873, 0.6022], ["O", 0.1221, 0.6222, 0.5837], ["O", 0.3731, 0.6256, 0.8892], ["Nb", 0.3507, 0.9334, 0.3567], ["O", 0.2275, 0.5324, 0.6738], ["O", 0.0853, 0.9012, 0.7649], ["O", 0.8128, 0.516, 0.2762], ["O", 0.2472, 0.4686, 0.5457], ["N", 0.8113, 0.7794, 0.237], ["N", 0.9669, 0.4253, 0.5206], ["H", 0.0796, 0.4812, 0.205], ["H", 0.7512, 0.7009, 0.219], ["H", 0.9017, 0.7988, 0.2328], ["H", 0.3345, 0.9357, 0.2145], ["H", 0.9579, 0.3858, 0.8204], ["H", 0.6189, 0.5115, 0.905], ["H", 0.6598, 0.7942, 0.9048], ["H", 0.6087, 0.2713, 0.9191]]}, "structure_after_r2scan": {"lattice_angstrom": [[12.271, 0.0, 0.0], [-6.135, 10.627, 0.0], [0.0, 0.0, 29.169]], "sites_fractional": [["Mo", 0.1855, 0.6598, 0.0614], ["Te", 0.8538, 0.3255, 0.9994], ["Te", 0.8499, 0.3227, 0.1229], ["Mo", 0.3511, 0.9924, 0.0609], ["Te", 0.0188, 0.6567, 0.9988], ["Te", 0.0186, 0.661, 0.1224], ["Mo", 0.1856, 0.1604, 0.0604], ["Te", 0.8502, 0.8251, 0.9982], ["Te", 0.8541, 0.8263, 0.1215], ["Mo", 0.3537, 0.4928, 0.0614], ["Te", 0.0185, 0.1597, 0.9989], ["Te", 0.0188, 0.1576, 0.123], ["Mo", 0.5188, 0.8275, 0.0623], ["Te", 0.1854, 0.4918, 0.0001], ["Te", 0.1865, 0.4923, 0.1222], ["Mo", 0.5187, 0.3261, 0.0612], ["Te", 0.1857, 0.9935, 0.9985], ["Te", 0.1821, 0.9915, 0.1213], ["Mo", 0.686, 0.6599, 0.0612], ["Te", 0.3536, 0.3277, 0.999], ["Te", 0.3519, 0.3248, 0.1229], ["Mo", 0.8525, 0.9924, 0.0607], ["Te", 0.5194, 0.6623, 0.0007], ["Te", 0.5201, 0.66, 0.1234], ["Mo", 0.6855, 0.1586, 0.0606], ["Te", 0.3524, 0.8256, 0.9997], ["Te", 0.351, 0.8272, 0.1232], ["Mo", 0.8536, 0.4914, 0.0616], ["Te", 0.5181, 0.1591, 0.9996], ["Te", 0.5191, 0.159, 0.1223], ["Mo", 0.0179, 0.8248, 0.0593], ["Te", 0.6878, 0.4932, 0.0007], ["Te", 0.6862, 0.4926, 0.123], ["Mo", 0.018, 0.3241, 0.0617], ["Te", 0.6845, 0.9913, 0.9993], ["Te", 0.6876, 0.9942, 0.1232], ["O", 0.4243, 0.8343, 0.3617], ["O", 0.1878, 0.8209, 0.3555], ["Nb", 0.7398, 0.353, 0.8408], ["Nb", 0.0754, 0.3636, 0.5253], ["N", 0.7986, 0.297, 0.3002], ["O", 0.0938, 0.332, 0.4632], ["O", 0.9699, 0.1662, 0.6375], ["O", 0.5405, 0.0599, 0.4565], ["Nb", 0.018, 0.0361, 0.3701], ["O", 0.9324, 0.6628, 0.7663], ["Nb", 0.7675, 0.3098, 0.5104], ["Nb", 0.6363, 0.1776, 0.6908], ["O", 0.8308, 0.9765, 0.8844], ["N", 0.7034, 0.4803, 0.8196], ["Nb", 0.9038, 0.2174, 0.3277], ["O", 0.2857, 0.2181, 0.262], ["O", 0.0417, 0.8118, 0.4804], ["O", 0.462, 0.3824, 0.7694], ["N", 0.1035, 0.1453, 0.72], ["O", 0.7994, 0.7938, 0.4454], ["O", 0.2932, 0.454, 0.7416], ["N", 0.8066, 0.904, 0.2227], ["O", 0.6975, 0.3358, 0.9041], ["Nb", 0.1104, 0.8004, 0.4233], ["O", 0.4844, 0.14, 0.6584], ["Nb", 0.9236, 0.039, 0.5764], ["O", 0.2745, 0.7762, 0.6596], ["Nb", 0.7698, 0.9045, 0.8332], ["Nb", 0.275, 0.7604, 0.5874], ["O", 0.749, 0.1078, 0.7163], ["N", 0.6417, 0.1959, 0.8137], ["N", 0.0571, 0.5483, 0.3175], ["O", 0.101, 0.6121, 0.7299], ["N", 0.0223, 0.6226, 0.4133], ["O", 0.662, 0.3497, 0.37], ["O", 0.5064, 0.6309, 0.3785], ["Nb", 0.4197, 0.7611, 0.7961], ["Nb", 0.0655, 0.5191, 0.3807], ["Nb", 0.4747, 0.0781, 0.7988], ["O", 0.6133, 0.8564, 0.6708], ["N", 0.034, 0.0018, 0.6121], ["O", 0.5306, 0.047, 0.7386], ["O", 0.631, 0.9171, 0.7993], ["O", 0.8244, 0.1964, 0.4719], ["N", 0.4874, 0.6296, 0.8008], ["Nb", 0.4235, 0.7534, 0.6626], ["O", 0.2573, 0.918, 0.7167], ["O", 0.9984, 0.0728, 0.4412], ["Nb", 0.2095, 0.053, 0.737], ["N", 0.745, 0.0505, 0.2896], ["O", 0.7519, 0.9848, 0.5911], ["O", 0.9039, 0.0569, 0.7969], ["O", 0.4241, 0.1111, 0.3908], ["O", 0.9179, 0.9445, 0.318], ["N", 0.3675, 0.1365, 0.7659], ["N", 0.043, 0.907, 0.4013], ["Nb", 0.3416, 0.971, 0.6558], ["O", 0.331, 0.0214, 0.2185], ["Nb", 0.3688, 0.1239, 0.2709], ["O", 0.7061, 0.3267, 0.7129], ["O", 0.4285, 0.1749, 0.8499], ["N", 0.7872, 0.7605, 0.639], ["O", 0.5492, 0.9344, 0.5328], ["O", 0.5996, 0.7363, 0.2893], ["O", 0.0027, 0.1914, 0.5439], ["O", 0.2965, 0.8821, 0.4321], ["O", 0.6058, 0.7792, 0.8709], ["Nb", 0.2431, 0.4774, 0.616], ["Nb", 0.5082, 0.5766, 0.318], ["O", 0.237, 0.5754, 0.3979], ["O", 0.8015, 0.7695, 0.823], ["O", 0.4079, 0.9089, 0.8187], ["N", 0.2445, 0.3257, 0.6321], ["Nb", 0.6247, 0.0269, 0.5866], ["O", 0.4502, 0.9972, 0.299], ["Nb", 0.056, 0.1857, 0.7776], ["N", 0.5521, 0.2362, 0.2796], ["O", 0.0122, 0.477, 0.2148], ["N", 0.9387, 0.6898, 0.5782], ["O", 0.0047, 0.3626, 0.701], ["O", 0.1853, 0.1724, 0.8093], ["O", 0.5894, 0.5627, 0.9106], ["O", 0.9125, 0.4096, 0.8344], ["Nb", 0.6334, 0.1135, 0.3039], ["Nb", 0.3686, 0.2618, 0.8175], ["O", 0.8949, 0.4382, 0.629], ["N", 0.4507, 0.7984, 0.7354], ["Nb", 0.9263, 0.3002, 0.6471], ["O", 0.2394, 0.0807, 0.6695], ["O", 0.9094, 0.9373, 0.5275], ["N", 0.4802, 0.9338, 0.6268], ["N", 0.6685, 0.6126, 0.7341], ["O", 0.6696, 0.1774, 0.5505], ["N", 0.6556, 0.1201, 0.3671], ["O", 0.5945, 0.4884, 0.31], ["O", 0.2592, 0.6233, 0.7879], ["Nb", 0.93, 0.5332, 0.575], ["N", 0.1649, 0.1885, 0.3517], ["Nb", 0.1339, 0.1596, 0.6526], ["Nb", 0.6752, 0.3866, 0.3088], ["N", 0.8897, 0.0966, 0.3746], ["N", 0.9564, 0.3327, 0.3853], ["Nb", 0.9538, 0.8078, 0.6223], ["Nb", 0.776, 0.6287, 0.7861], ["Nb", 0.2041, 0.2914, 0.2999], ["Nb", 0.1603, 0.4968, 0.7378], ["Nb", 0.4769, 0.5762, 0.8682], ["Nb", 0.6827, 0.7378, 0.6885], ["N", 0.3387, 0.4647, 0.3062], ["N", 0.4556, 0.767, 0.456], ["Nb", 0.407, 0.7027, 0.3982], ["Nb", 0.6444, 0.943, 0.7334], ["N", 0.0156, 0.7666, 0.6758], ["O", 0.4937, 0.623, 0.6862], ["O", 0.2783, 0.0399, 0.3211], ["N", 0.3672, 0.668, 0.6019], ["Nb", 0.0834, 0.7589, 0.7293], ["Nb", 0.7638, 0.8989, 0.2839], ["O", 0.7416, 0.1833, 0.6364], ["Nb", 0.4362, 0.8959, 0.4818], ["O", 0.3861, 0.3931, 0.8551], ["Nb", 0.9396, 0.4569, 0.2736], ["N", 0.0438, 0.2877, 0.2882], ["O", 0.7644, 0.4361, 0.5459], ["O", 0.2491, 0.9155, 0.6031], ["O", 0.6852, 0.316, 0.4581], ["Nb", 0.9427, 0.2064, 0.4312], ["O", 0.3041, 0.8236, 0.5261], ["O", 0.0684, 0.3434, 0.7817], ["Nb", 0.591, 0.1884, 0.4101], ["O", 0.7547, 0.8719, 0.734], ["Nb", 0.9471, 0.8968, 0.4648], ["Nb", 0.4719, 0.532, 0.7483], ["O", 0.0625, 0.3854, 0.603], ["O", 0.121, 0.6199, 0.5814], ["O", 0.3654, 0.5988, 0.8952], ["Nb", 0.3473, 0.9455, 0.3584], ["O", 0.2348, 0.547, 0.6759], ["O", 0.0919, 0.9078, 0.7662], ["O", 0.8229, 0.5153, 0.2751], ["O", 0.2367, 0.4646, 0.5457], ["N", 0.82, 0.799, 0.2372], ["N", 0.9557, 0.422, 0.5236], ["H", 0.0922, 0.4874, 0.2049], ["H", 0.7531, 0.7149, 0.2244], ["H", 0.9078, 0.8129, 0.231], ["H", 0.3392, 0.9479, 0.214], ["H", 0.96, 0.3775, 0.8182], ["H", 0.6417, 0.5278, 0.902], ["H", 0.6206, 0.8048, 0.9026], ["H", 0.6204, 0.2668, 0.9166]]}, "definitions": "The barrier for holes is the channel's valence edge less the insulator's, and that for electrons is the insulator's conduction edge less the channel's. By our own rule, the glass's valence edge passes over one filled level for every 20 anions, which in oxides usually puts it 0.2 to 0.7 eV under the highest, and with nitrogen can put it further. Its conduction edge passes over up to as many empty levels that are spread over fewer than ten atoms.", "run_times": ["r²SCAN and HSE06 on the channel in our DFT code, 2 runs (3 to 12 atoms): 17 to 235 s each on 16 vCPUs (AMD EPYC, Intel Xeon).", "melt, quench and vibrations of the glass with PET-MAD, 6 runs (102 atoms): 967 to 1,585 s each on 4 vCPUs (AMD EPYC, Intel Xeon).", "r²SCAN relaxation of the glass in our DFT code, 6 runs (102 atoms): 136 to 446 s each on 16 vCPUs (AMD EPYC).", "levels of the glass in our DFT code, once with HSE06 and twice with dielectric-dependent PBE0, 6 runs (102 atoms): 248 to 392 s each on 16 vCPUs (AMD EPYC).", "melt and quench of the film with PET-MAD, 16 runs (151 atoms): 1,880 to 4,474 s each on 4 vCPUs (AMD EPYC).", "relaxation of the sheet on the film with PET-MAD and D3, 16 runs (187 atoms): 391 to 806 s each on 4 vCPUs (AMD EPYC).", "r²SCAN+rVV10 relaxation of the stack in our DFT code, 16 runs (187 atoms): 112 to 681 s each on 16 vCPUs (AMD EPYC, Intel Xeon)."]}